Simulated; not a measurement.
{"formula": "Ti3IrS6", "space_group": "R-3", "property": "optical response and colour of a metal", "method": {"name": "r²SCAN", "program": "dft", "known_error": "In our tests on 21 metals, its reflectance near 633 nm missed the measured one by 4 percentage points in the median, but by 19 to 28 in copper, TiN and AuAl₂, and in an earlier test by 38 in VN."}, "notes": ["The spectrum is that of independent particles, without local fields or spin–orbit coupling. The free electrons' damping isn't calculated, but taken as 0.1 eV. The transitions between bands are smeared by 0.1 eV, and their lifetimes, which would smooth peaks and dips, are left out.", "A reflectance is a flat surface's at normal incidence, and the colour is that of its mirror reflection in daylight. They and ε are means over polarisations. The film is free-standing and has that mean ε, and the sunlight is AM1.5G. The sphere is far smaller than the wavelength, and a value for a range is a mean over photon energy. The dip is the lowest clear local minimum from 390 to 750 nm, and its place is only rough.", "The lowest plasmon is taken as the first energy at which ε₁ rises through zero with an ε₂ under 2, or under 5 if that zero is sharp. The strongest peak of energy loss can lie far higher. Over 8 eV ε₁ often grazes zero, so the plasmon can be many eV wide, and another zero could have counted. Its energy hasn't been tested against measurement."], "values": {"unscreened_plasma_energy_of_free_electrons_eV": 2.63, "least_unscreened_plasma_energy_over_polarisations_eV": 2.21, "polarisation_of_plasmon_and_onset": "across c", "lowest_plasmon_eV": 21.5, "interband_onset_eV": null, "reflectance_percent": {"450 nm": 33, "550 nm": 34, "633 nm": 43, "650 nm": 43}, "permittivity_at_633_nm": {"ε1": 2.6, "ε2": 13}, "dip_in_reflectance": {"wavelength_nm": 490, "reflectance_percent": 31}, "interband_ε2": {"0.5 eV": 57, "0.75 eV": 37, "1 eV": 19, "1.25 eV": 12, "1.5 eV": 9.4, "2 eV": 12, "3 eV": 9.0, "5 eV": 8.7}, "colour_CIELAB": {"L*": 66, "a*": 7, "b*": 5, "C*": 9}, "sunlight_absorbed_by_an_opaque_piece_percent": 56, "daylight_through_a_10_nm_film_percent": 44, "width_of_hyperbolic_range_eV": 0.0, "absorption_of_a_small_sphere_in_water_um2_per_um3": {"400 to 700 nm": 17, "700 to 1350 nm": 9.8}, "mean_interband_ε2_from_800_to_2500_nm": 25}, "structure": {"cell": {"a": 5.885, "c": 17.139}, "sites": [["Ti", "3a", 0, 0, 0], ["Ti", "6c", 0, 0, 0.3286], ["Ir", "3b", 0, 0, 0.5], ["S", "18f", 0.0016, 0.3386, 0.2487]], "relaxed_in": "r²SCAN", "starting_structure": "a calculated one from the Alexandria database"}, "ground_state": {"method": "r²SCAN", "program": "dft", "energy_above_hull_meV_per_atom": 20, "magnetic_order": "none"}, "notes_on_the_results": {"notes": ["The free electrons' plasma energy is 2.63 eV (2.8 across c and 2.2 along c). The plasmon is given for light polarised across c, where the crystal conducts best. That polarisation's ε₁ first rises through zero at 1.27 eV, but with an ε₂ of 11 that is too damped to count as a plasmon. The lowest zero that is sharp, or has little loss, is the plasmon at 21.50 eV.", "Up to 8 eV, the mean ε₂ of the transitions between bands has local peaks of 13 at 1.9 eV and 10 at 4.5 eV. For light polarised across c, the ε₂ of the transitions between bands is already over 1 at 0.3 eV, the lowest energy that is looked at, so no onset is given. A clear window, in which it stays under 1 just above the plasmon, is looked for only where the plasmon lies under 5 eV.", "At 633 nm, depending on the polarisation, it reflects 44% across c and 41% along c, a contrast of 3 points.", "Between 0.5 and 5 eV, a small sphere of it in water absorbs with its most prominent peak at 1.49 eV, where its cross-section for each volume is 13 μm² per μm³ and ε is −0.84 + 9.7i for the polarisation that absorbs most. By 5 eV that cross-section has risen further, to 43. The sphere's plasmon needs ε₁ near −3.5 and a small ε₂.", "From 5.38 eV to 6.05 eV, ε₁ is negative for one polarisation and positive for another, and that is the widest of several such stretches. But to count as hyperbolic it has to be larger in size than ε₂ in both, and no such range is 0.05 eV wide. Within that stretch it comes nearest at 5.60 eV, where ε is 1.3 + 7.3i across c and −1.8 + 8.3i along c."]}, "run_times": {"this_property": ["r²SCAN single point with independent-particle optics (10 atoms, 432 k-points, 116 bands, k·p interpolation between the k-points): 1.7 min on 4 vCPUs (AMD EPYC)."]}}